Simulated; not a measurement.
{"formula": "NbF5", "space_group": "C2/m", "property": "relaxed structure and ground state", "method": {"name": "PBE", "program": "VASP 6.6.1", "in_general": "The crystal is relaxed with density functional theory in VASP, a plane-wave PAW code, using PBE, a GGA functional, with spin. DFT starts from a learned potential's guess (PET-MAD or PET-OMat) where that lies near the starting structure, and from the starting structure too where the guess goes far. A few collinear magnetic orders are tried wherever a moment survives, and the relaxation keeps the starting symmetry unless such an order lowers it. All this is at 0 K, for perfectly ordered crystals, without zero-point energy, spin–orbit coupling, a Hubbard U or long-range dispersion forces. VASP gives the energies, forces and stresses, and our own optimiser moves the atoms and the cell, with the stress corrected for the finite cutoff."}, "caution": "Some of these results are doubtful; see the notes after them.", "structure": {"cell": {"a": 10.455, "b": 15.333, "c": 5.954, "beta": 91.01}, "sites": [["Nb", "4g", 0, 0.1932, 0], ["Nb", "4i", 0.2507, 0, 0.7746], ["F", "4i", 0.1433, 0, 0.5222], ["F", "4i", 0.3035, 0, 0.077], ["F", "8j", 0.0858, 0.1721, 0.2725], ["F", "8j", 0.1149, 0.2732, 0.89], ["F", "8j", 0.1189, 0.0923, 0.8892], ["F", "8j", 0.1441, 0.4099, 0.3134]], "relaxed_in": "PBE", "starting_structure": "a calculated one from the Materials Project", "before_relaxation": {"space_group": "C2/m", "cell": {"a": 9.51, "b": 14.378, "c": 4.941, "beta": 98.57}, "sites": [["Nb", "4g", 0, 0.2051, 0], ["Nb", "4i", 0.2626, 0, 0.7419], ["F", "4i", 0.1276, 0, 0.4227], ["F", "4i", 0.3468, 0, 0.1153], ["F", "8j", 0.1129, 0.1861, 0.3434], ["F", "8j", 0.122, 0.2904, 0.873], ["F", "8j", 0.1235, 0.0963, 0.8799], ["F", "8j", 0.1273, 0.4021, 0.3538]]}}, "values": {"volume_Å3_per_atom": 19.88, "density_g_per_cm3": 2.62, "formation_energy_eV_per_atom": -3.12, "band_gap_eV": 4.95, "least_direct_gap_eV": 4.95, "magnetic_order": "none"}, "notes_on_the_results": {"notes": ["Relaxed NbF₅: space group C2/m, 24 atoms in the primitive cell, 19.88 Å³ per atom, 2.62 g/cm³", "Neighbours: Nb1 has 6 F (2 at 1.85, 2 at 1.87 and 2 at 2.10 Å) [NbF₆ octahedron, uneven bonds, angles 82 to 97°]. Nb2 has 6 F at 1.85 to 2.10 Å [NbF₆ octahedron, uneven bonds, angles 83 to 97°]. F1, F2, F3, F4 and F6 have 1 Nb at 1.85 to 1.87 Å. F5 has 2 Nb at 2.10 Å (175° apart).", "The strongest bonds, judged by their lengths, form separate Nb₄F₂₀ groups, and the shortest contact between those is F–F at 3.00 Å.", "DFT ends in this structure from a learned potential's guess, which lay near the starting structure.", "Formation energy: −3.120 eV per atom, from bcc Nb (space group Im-3m) and F₂ molecules.", "Magnetism: no moments survive from a start with parallel spins.", "Band gap (PBE): 4.95 eV, direct, at the zone-boundary point k = (0.5, 0.5, −0.5). The valence bands are as high at the zone-boundary point k = (0, 1, 0.5), to within 0.01 eV. The conduction bands are as low at the zone-boundary point k = (0, 1, 0), to within 0.01 eV. Here k is in the reciprocal axes of the conventional cell."], "on_the_method": {"caveats": ["Its layers, chains or molecules are all but unbound in this functional, so its volume probably depends on where the relaxation stopped."]}}, "run_times": {"this_calculation": ["VASP, PBE single point (24 atoms, 16 k-points, spin-polarised, light settings): 1.7 min on 32 vCPUs (AMD EPYC).", "The learned potential PET-OMat, finite-difference Hessian to precondition DFT's relaxation, 3 runs (24 atoms): 10 to 13 s each on 4 vCPUs (AMD EPYC), summing to 34 s.", "VASP, PBE relaxation, 3 runs (24 atoms): from 2.8 min (12 k-points, 3 steps) to 20 min (16 k-points, 21 steps) on 32 vCPUs (AMD EPYC), summing to 30 min.", "VASP, PBE single point with band energies (24 atoms, 24 k-points, bands at 122 k-points): 12 min on 32 vCPUs (AMD EPYC).", "Together these used 23 vCPU-hours."]}}